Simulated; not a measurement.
{"formula": "BaSnSi3O9", "space_group": "P-6c2", "property": "shifts of the vibrations at Γ with pressure", "method": {"name": "harmonic modes at Γ, from force constants by perturbation theory in r²SCAN, in cells with 2% less and more volume, with the shape and atoms relaxed", "program": "The DFT code, with our own scripts for the modes and their slopes", "known_error": "In our tests on 14 insulators without moments, half of 62 measured slopes, all under 10 cm⁻¹ per GPa, were met within 0.4, and nine in ten within 1.1."}, "notes": ["A Grüneisen parameter is −d ln ν/d ln V, and a slope is that times the frequency over the bulk modulus, both at zero pressure and 0 K.", "In our tests, two codes' Grüneisen parameters differed by up to 0.15 for lines above 170 cm⁻¹, and mostly by up to 0.4 for those from 90 to 150, and none under 90 was compared. For a line near 90 cm⁻¹ that pressure softens fast, they were −5.9 and −4.4.", "Polar modes are taken at their transverse frequencies.", "The values leave out spin–orbit coupling.", "The remaining notes are on the crystal's structure and ground state.", "The gap in r²SCAN is typically 20 to 30% too narrow, by our tests."], "structure": {"cell": {"a": 6.753, "c": 9.888}, "sites": [["Ba", "2a", 0, 0, 0], ["Sn", "2c", "1/3", "2/3", 0], ["Si", "6k", 0.4479, 0.0503, 0.25], ["O", "6k", 0.4173, 0.2774, 0.25], ["O", "12l", 0.0873, 0.41, 0.1144]], "relaxed_in": "r²SCAN", "starting_structure": "a measured one from the Crystallography Open Database"}, "values": {"highest_mode_slope_cm-1_per_GPa": 7.3, "highest_mode_gruneisen_parameter": 0.78, "least_gruneisen_parameter_of_modes_from_50_cm-1": -1.8, "modes": [{"frequency_cm-1": 63, "symmetry": "A2″", "allowed_in": "infrared", "gruneisen_parameter": 2.7, "slope_cm-1_per_GPa": 1.5, "kinetic_energy_and_motion": "Ba 71%"}, {"frequency_cm-1": 67, "symmetry": "A2′", "allowed_in": "neither Raman nor infrared", "gruneisen_parameter": -1.0, "slope_cm-1_per_GPa": -0.5, "kinetic_energy_and_motion": "Ba 88%"}, {"frequency_cm-1": 76, "symmetry": "E″", "allowed_in": "Raman", "gruneisen_parameter": 2.0, "slope_cm-1_per_GPa": 1.3, "kinetic_energy_and_motion": "Ba 85%"}, {"frequency_cm-1": 112, "symmetry": "E′", "allowed_in": "Raman and infrared", "gruneisen_parameter": 3.9, "slope_cm-1_per_GPa": 3.7, "kinetic_energy_and_motion": "Ba 70%"}, {"frequency_cm-1": 118, "symmetry": "E″", "allowed_in": "Raman", "gruneisen_parameter": -1.8, "slope_cm-1_per_GPa": -1.8, "kinetic_energy_and_motion": "O 83%; turns Si₃O₉ groups"}, {"frequency_cm-1": 138, "symmetry": "E″", "allowed_in": "Raman", "gruneisen_parameter": -0.5, "slope_cm-1_per_GPa": -0.5, "kinetic_energy_and_motion": "O 56%, Sn 34%"}, {"frequency_cm-1": 151, "symmetry": "A2″", "allowed_in": "infrared", "gruneisen_parameter": -1.7, "slope_cm-1_per_GPa": -2.2, "kinetic_energy_and_motion": "O 96%; bends Si₃O₉ groups"}, {"frequency_cm-1": 155, "symmetry": "E′", "allowed_in": "Raman and infrared", "gruneisen_parameter": 1.0, "slope_cm-1_per_GPa": 1.3, "kinetic_energy_and_motion": "O 62%, Si 38%; shifts Si₃O₉ groups"}, {"frequency_cm-1": 184, "symmetry": "A2′", "allowed_in": "neither Raman nor infrared", "gruneisen_parameter": 0.69, "slope_cm-1_per_GPa": 1.1, "kinetic_energy_and_motion": "Sn 37%, O 36%, Si 16%"}, {"frequency_cm-1": 185, "symmetry": "A1″", "allowed_in": "neither Raman nor infrared", "gruneisen_parameter": -0.04, "slope_cm-1_per_GPa": -0.1, "kinetic_energy_and_motion": "O 86%; bends Si₃O₉ groups"}, {"frequency_cm-1": 192, "symmetry": "E″", "allowed_in": "Raman", "gruneisen_parameter": 0.22, "slope_cm-1_per_GPa": 0.3, "kinetic_energy_and_motion": "O 49%, Sn 29%, Si 22%"}, {"frequency_cm-1": 203, "symmetry": "E″", "allowed_in": "Raman", "gruneisen_parameter": -0.1, "slope_cm-1_per_GPa": -0.2, "kinetic_energy_and_motion": "O 95%; bends Si₃O₉ groups"}, {"frequency_cm-1": 226, "symmetry": "E″", "allowed_in": "Raman", "gruneisen_parameter": 0.42, "slope_cm-1_per_GPa": 0.8, "kinetic_energy_and_motion": "O 87%"}, {"frequency_cm-1": 227, "symmetry": "E′", "allowed_in": "Raman and infrared", "gruneisen_parameter": 0.3, "slope_cm-1_per_GPa": 0.6, "kinetic_energy_and_motion": "Sn 43%, O 39%, Si 18%"}, {"frequency_cm-1": 248, "symmetry": "A1″", "allowed_in": "neither Raman nor infrared", "gruneisen_parameter": 0.07, "slope_cm-1_per_GPa": 0.1, "kinetic_energy_and_motion": "O 80%, Si 20%; shifts Si₃O₉ groups"}, {"frequency_cm-1": 249, "symmetry": "A2″", "allowed_in": "infrared", "gruneisen_parameter": 0.39, "slope_cm-1_per_GPa": 0.8, "kinetic_energy_and_motion": "Sn 51%, O 45%"}, {"frequency_cm-1": 260, "symmetry": "A2′", "allowed_in": "neither Raman nor infrared", "gruneisen_parameter": 0.89, "slope_cm-1_per_GPa": 1.9, "kinetic_energy_and_motion": "Sn 49%, O 35%, Si 16%"}, {"frequency_cm-1": 263, "symmetry": "A1′", "allowed_in": "Raman", "gruneisen_parameter": 0.93, "slope_cm-1_per_GPa": 2.1, "kinetic_energy_and_motion": "O 54%, Si 46%; turns Si₃O₉ groups"}, {"frequency_cm-1": 288, "symmetry": "E′", "allowed_in": "Raman and infrared", "gruneisen_parameter": 0.0, "slope_cm-1_per_GPa": 0.0, "kinetic_energy_and_motion": "O 84%, Si 16%; bends Si₃O₉ groups"}, {"frequency_cm-1": 317, "symmetry": "A2′", "allowed_in": "neither Raman nor infrared", "gruneisen_parameter": -0.12, "slope_cm-1_per_GPa": -0.3, "kinetic_energy_and_motion": "O 70%, Si 27%; bends Si₃O₉ groups"}, {"frequency_cm-1": 321, "symmetry": "E′", "allowed_in": "Raman and infrared", "gruneisen_parameter": 0.15, "slope_cm-1_per_GPa": 0.4, "kinetic_energy_and_motion": "O 71%, Si 16%; bends Si₃O₉ groups"}, {"frequency_cm-1": 334, "symmetry": "A1′", "allowed_in": "Raman", "gruneisen_parameter": -0.27, "slope_cm-1_per_GPa": -0.8, "kinetic_energy_and_motion": "O 82%, Si 18%; bends Si₃O₉ groups"}, {"frequency_cm-1": 383, "symmetry": "E″", "allowed_in": "Raman", "gruneisen_parameter": 0.73, "slope_cm-1_per_GPa": 2.4, "kinetic_energy_and_motion": "O 86%; bends Si₃O₉ groups"}, {"frequency_cm-1": 390, "symmetry": "E′", "allowed_in": "Raman and infrared", "gruneisen_parameter": 0.31, "slope_cm-1_per_GPa": 1.0, "kinetic_energy_and_motion": "O 86%; bends Si₃O₉ groups"}, {"frequency_cm-1": 392, "symmetry": "A2″", "allowed_in": "infrared", "gruneisen_parameter": 1.1, "slope_cm-1_per_GPa": 3.6, "kinetic_energy_and_motion": "O 97%; bends Si₃O₉ groups"}, {"frequency_cm-1": 396, "symmetry": "E″", "allowed_in": "Raman", "gruneisen_parameter": 0.8, "slope_cm-1_per_GPa": 2.6, "kinetic_energy_and_motion": "O 87%; bends Si₃O₉ groups"}, {"frequency_cm-1": 397, "symmetry": "E′", "allowed_in": "Raman and infrared", "gruneisen_parameter": 0.19, "slope_cm-1_per_GPa": 0.6, "kinetic_energy_and_motion": "O 78%, Si 21%; bends Si₃O₉ groups"}, {"frequency_cm-1": 425, "symmetry": "A1″", "allowed_in": "neither Raman nor infrared", "gruneisen_parameter": 1.22, "slope_cm-1_per_GPa": 4.4, "kinetic_energy_and_motion": "O 99%; bends Si₃O₉ groups"}, {"frequency_cm-1": 441, "symmetry": "E′", "allowed_in": "Raman and infrared", "gruneisen_parameter": 0.87, "slope_cm-1_per_GPa": 3.2, "kinetic_energy_and_motion": "O 74%, Si 25%; bends Si₃O₉ groups"}, {"frequency_cm-1": 467, "symmetry": "E′", "allowed_in": "Raman and infrared", "gruneisen_parameter": 1.11, "slope_cm-1_per_GPa": 4.3, "kinetic_energy_and_motion": "O 68%, Si 22%; bends Si₃O₉ groups"}, {"frequency_cm-1": 502, "symmetry": "E″", "allowed_in": "Raman", "gruneisen_parameter": 0.75, "slope_cm-1_per_GPa": 3.1, "kinetic_energy_and_motion": "O 70%, Si 30%; bends Si₃O₉ groups"}, {"frequency_cm-1": 508, "symmetry": "A2′", "allowed_in": "neither Raman nor infrared", "gruneisen_parameter": 0.65, "slope_cm-1_per_GPa": 2.8, "kinetic_energy_and_motion": "O 76%, Si 24%; bends Si₃O₉ groups"}, {"frequency_cm-1": 526, "symmetry": "A1′", "allowed_in": "Raman", "gruneisen_parameter": 0.78, "slope_cm-1_per_GPa": 3.5, "kinetic_energy_and_motion": "O 80%, Si 20%; bends Si₃O₉ groups"}, {"frequency_cm-1": 531, "symmetry": "E″", "allowed_in": "Raman", "gruneisen_parameter": 0.98, "slope_cm-1_per_GPa": 4.3, "kinetic_energy_and_motion": "O 58%, Si 31%; bends Si₃O₉ groups"}, {"frequency_cm-1": 555, "symmetry": "A2″", "allowed_in": "infrared", "gruneisen_parameter": 0.69, "slope_cm-1_per_GPa": 3.2, "kinetic_energy_and_motion": "O 63%, Si 29%; bends Si₃O₉ groups"}, {"frequency_cm-1": 565, "symmetry": "A2′", "allowed_in": "neither Raman nor infrared", "gruneisen_parameter": 0.17, "slope_cm-1_per_GPa": 0.8, "kinetic_energy_and_motion": "O 89%; bends Si₃O₉ groups"}, {"frequency_cm-1": 567, "symmetry": "A1′", "allowed_in": "Raman", "gruneisen_parameter": 0.21, "slope_cm-1_per_GPa": 1.0, "kinetic_energy_and_motion": "O 89%; bends Si₃O₉ groups"}, {"frequency_cm-1": 577, "symmetry": "A1″", "allowed_in": "neither Raman nor infrared", "gruneisen_parameter": 0.7, "slope_cm-1_per_GPa": 3.4, "kinetic_energy_and_motion": "O 74%, Si 26%; bends Si₃O₉ groups"}, {"frequency_cm-1": 631, "symmetry": "A1′", "allowed_in": "Raman", "gruneisen_parameter": 0.66, "slope_cm-1_per_GPa": 3.5, "kinetic_energy_and_motion": "Si 56%, O 44%; stretches Si–O symmetrically"}, {"frequency_cm-1": 635, "symmetry": "A2′", "allowed_in": "neither Raman nor infrared", "gruneisen_parameter": 0.63, "slope_cm-1_per_GPa": 3.4, "kinetic_energy_and_motion": "Si 54%, O 42%; stretches Si–O symmetrically"}, {"frequency_cm-1": 750, "symmetry": "E′", "allowed_in": "Raman and infrared", "gruneisen_parameter": 0.66, "slope_cm-1_per_GPa": 4.1, "kinetic_energy_and_motion": "Si 57%, O 42%; stretches Si–O"}, {"frequency_cm-1": 755, "symmetry": "E′", "allowed_in": "Raman and infrared", "gruneisen_parameter": 0.66, "slope_cm-1_per_GPa": 4.2, "kinetic_energy_and_motion": "Si 59%, O 40%; stretches Si–O"}, {"frequency_cm-1": 924, "symmetry": "E′", "allowed_in": "Raman and infrared", "gruneisen_parameter": 0.84, "slope_cm-1_per_GPa": 6.5, "kinetic_energy_and_motion": "O 69%, Si 31%; stretches Si–O symmetrically"}, {"frequency_cm-1": 953, "symmetry": "E″", "allowed_in": "Raman", "gruneisen_parameter": 0.99, "slope_cm-1_per_GPa": 7.9, "kinetic_energy_and_motion": "O 60%, Si 40%; stretches Si–O antisymmetrically"}, {"frequency_cm-1": 957, "symmetry": "E′", "allowed_in": "Raman and infrared", "gruneisen_parameter": 0.87, "slope_cm-1_per_GPa": 7.0, "kinetic_energy_and_motion": "O 73%, Si 27%; stretches Si–O symmetrically"}, {"frequency_cm-1": 969, "symmetry": "A2′", "allowed_in": "neither Raman nor infrared", "gruneisen_parameter": 0.84, "slope_cm-1_per_GPa": 6.8, "kinetic_energy_and_motion": "O 76%, Si 24%; stretches Si–O antisymmetrically"}, {"frequency_cm-1": 972, "symmetry": "A1′", "allowed_in": "Raman", "gruneisen_parameter": 0.85, "slope_cm-1_per_GPa": 7.0, "kinetic_energy_and_motion": "O 78%, Si 22%; stretches Si–O antisymmetrically"}, {"frequency_cm-1": 973, "symmetry": "A2″", "allowed_in": "infrared", "gruneisen_parameter": 0.92, "slope_cm-1_per_GPa": 7.5, "kinetic_energy_and_motion": "O 59%, Si 41%; stretches Si–O antisymmetrically"}, {"frequency_cm-1": 994, "symmetry": "E″", "allowed_in": "Raman", "gruneisen_parameter": 0.97, "slope_cm-1_per_GPa": 8.1, "kinetic_energy_and_motion": "O 64%, Si 36%; stretches Si–O antisymmetrically"}, {"frequency_cm-1": 1020, "symmetry": "A2′", "allowed_in": "neither Raman nor infrared", "gruneisen_parameter": 0.75, "slope_cm-1_per_GPa": 6.5, "kinetic_energy_and_motion": "O 72%, Si 28%; stretches Si–O"}, {"frequency_cm-1": 1025, "symmetry": "E′", "allowed_in": "Raman and infrared", "gruneisen_parameter": 0.63, "slope_cm-1_per_GPa": 5.5, "kinetic_energy_and_motion": "O 85%, Si 15%; stretches Si–O"}, {"frequency_cm-1": 1028, "symmetry": "E′", "allowed_in": "Raman and infrared", "gruneisen_parameter": 0.63, "slope_cm-1_per_GPa": 5.5, "kinetic_energy_and_motion": "O 85%; stretches Si–O"}, {"frequency_cm-1": 1045, "symmetry": "A1′", "allowed_in": "Raman", "gruneisen_parameter": 0.75, "slope_cm-1_per_GPa": 6.6, "kinetic_energy_and_motion": "O 73%, Si 27%; stretches Si–O"}, {"frequency_cm-1": 1124, "symmetry": "A1″", "allowed_in": "neither Raman nor infrared", "gruneisen_parameter": 0.78, "slope_cm-1_per_GPa": 7.3, "kinetic_energy_and_motion": "O 62%, Si 38%; stretches Si–O antisymmetrically"}], "bulk_modulus_GPa": 119, "percent_change_of_axes_for_1_percent_of_volume": {"a": 0.36, "c": 0.28}}, "ground_state": {"method": "r²SCAN", "program": "dft", "energy_above_hull_meV_per_atom": 0, "magnetic_order": "none"}, "notes_on_the_results": {"notes": ["A separate calculation of its harmonic spectrum, by frozen waves, found no imaginary mode at its own wavevectors."]}, "run_times": {"this_property": ["r²SCAN relaxation in a fixed cell, 5 runs (28 atoms, 144 k-points): from 19 s (2 steps) to 32 s (5 steps) on 16 vCPUs (AMD EPYC), summing to 2.2 min.", "r²SCAN DFPT Γ-point phonons with their ground state, 3 runs (28 atoms, 48 k-points): 44 to 55 s each on 16 vCPUs (AMD EPYC), summing to 2.4 min.", "Together these used 74 vCPU-minutes."]}}